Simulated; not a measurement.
{"formula": "CrSn3(PO4)6", "space_group": "R3", "property": "surface energy and band edges", "of": {"face": "(0 0 0 1)", "terminations": ["SnO3, with 3 O at 1.13 Å beneath it as cut", "CrO3, with 3 O at 1.07 Å beneath it as cut"]}, "method": {"name": "r²SCAN on a slab", "program": "dft"}, "notes": ["The cut breaks 4.9 Cr–O (1.85 Å) and 4.9 Sn–O (2.01 Å) bonds per nm², for the two new faces together.", "The slab's two sides differ, so its energy and stress are their means, and any pair of numbers is in the order of the terminations.", "The slab is bare and stoichiometric. A learned potential (PET-OMat) chose its cut and starting positions, from which r²SCAN relaxed it, with its middle held.", "The values leave out spin–orbit coupling."], "caution": "Some of these results are doubtful; see the notes after them.", "structure": {"cell": {"a": 8.418, "c": 22.153}, "sites": [["Cr", "3a", 0, 0, -0.0013], ["Sn", "3a", 0, 0, 0.211], ["Sn", "3a", 0, 0, 0.5], ["Sn", "3a", 0, 0, 0.7169], ["P", "9b", 0.0029, 0.2835, 0.106], ["P", "9b", 0.0131, 0.7214, 0.6067], ["O", "9b", 0.0098, 0.8088, 0.6657], ["O", "9b", 0.0003, 0.179, 0.047], ["O", "9b", 0.0088, 0.8326, 0.9506], ["O", "9b", 0.0602, 0.84, 0.2629], ["O", "9b", 0.0841, 0.8565, 0.5542], ["O", "9b", 0.1526, 0.453, 0.4323], ["O", "9b", 0.1865, 0.446, 0.8244], ["O", "9b", 0.2012, 0.4357, 0.1155]], "relaxed_in": "r²SCAN", "starting_structure": "a calculated one from the Alexandria database", "slab": {"atoms": 102, "thickness_A": 22.2, "surface_cell": {"a": 8.42, "b": 8.42, "gamma": 120.0}}}, "values": {"mean_surface_energy_J_per_m2": null, "ionisation_energy_eV": null, "electron_affinity_eV": null}, "ground_state": {"method": "r²SCAN", "program": "dft", "energy_above_hull_meV_per_atom": 68, "magnetic_order": "none"}, "notes_on_the_results": {"notes": ["More than 3.5 Å below the face, neighbouring atoms move 0.6 Å against each other as the slab relaxes, so it may no longer be a piece of this crystal. So its figures are unreliable, and none is given as a value.", "The remaining notes are on the crystal's structure and ground state.", "At its size, the gap in r²SCAN is typically 20 to 40% too narrow, by our tests, and can be under half the real one."], "on_the_method": {"known_error": "None applies, since it gives no value."}}, "run_times": {"this_property": ["The learned potential PET-OMat, first guess at the structure, which DFT may not use (34 atoms): 11 s on 4 vCPUs (Intel Xeon).", "The learned potential PET-OMat, screening and relaxations of candidate slabs, 4 runs: from 2.4 min (at most 128 atoms, 1 face) to 11 min (at most 128 atoms, 9 faces) on 16 vCPUs (AMD EPYC), summing to 26 min.", "r²SCAN single point, 21 runs: from 21 s (34 atoms, 96 k-points) to 8.7 min (102 atoms, 49 k-points, cell with vacuum) on 16 vCPUs, summing to 54 min.", "r²SCAN relaxation in a fixed cell, 9 runs (cell with vacuum): from 35 s (68 atoms, 25 k-points, 5 steps) to 16 min (102 atoms, 25 k-points, 20 steps) on 16 vCPUs, summing to 28 min.", "r²SCAN single point with band energies, 4 runs: from 11 s (34 atoms, 50 k-points, bands at 1 k-point) to 14 min (102 atoms, 49 k-points, bands at 20 k-points, cell with vacuum) on 16 vCPUs, summing to 23 min.", "HSE06 single point with band energies (34 atoms, 50 k-points, bands at 4 k-points): 2.1 min on 16 vCPUs (AMD EPYC).", "HSE06 single point (68 atoms, 9 k-points, cell with vacuum): 7.2 min on 16 vCPUs (Intel Xeon).", "Together these used 37 vCPU-hours.", "These runs were for 4 cuts of its faces together."]}}